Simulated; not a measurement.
{"subject": "A step of wet etching: the Si–Ge bond of Si(GeH₃)(OH)₂–GeH₃, attacked in water by water, helped by NH₃, with 3 further water molecules", "context": "The cluster is a free molecule that stands for one site of SiGe, with no lattice to hold it. The etchant is met in ammonia and the SC-1 clean. Clusters and etchants are crossed systematically, so this needn't be a workable etch, and one step's rate isn't a film's etch rate.", "cluster_smiles": "O[Si:1](O)([GeH3])[GeH3:2]", "etchant_smiles": "[OH2:3].N", "numbered_atoms": "1 is the centre, 2 leaves it, and 3 or an atom like it attacks. Protons on N, O, S and halogens are free to move, so the names are of the starting forms.", "total_charge": 0, "method": {"search": "A learned potential (OrbMol-v2), with a correction for the solvent that we fitted to DFT, searched at random for the complexes, intermediates and saddles, with protons passing directly or by way of the other molecules. It kept only paths on which the named etchant breaks the named bond, though a water may bind the centre too, and which leave the cluster's other bonds whole. So an attack by another of the molecules, on another bond or on a capping group may be faster. Most of that search ran on a quicker network that we taught to copy the potential, which then refined the lowest. All structures are closed shells, so no path by way of radicals, or of the solid's own electrons and holes, was searched.", "structures_and_vibrations": "B3LYP-D4 in PySCF, in a C-PCM continuum of water with SMD's radii (but at least 2 Å for metals), then converged the lowest candidates, followed each saddle downhill to both its ends by relaxations in short steps, and gave the vibrations, by differences of its forces. Its basis is def2-SVP on H to F, and def2-TZVP on heavier atoms without the main groups' f functions, with diffuse functions on N, chalcogens and halogens. Every structure, vibration and energy here is from DFT or beyond. ", "energies": "Final energies are single points by PySCF, in the def2-TZVPD basis with density fitting, in SMD's continuum of water at 25 °C, with SMD18's radii for Br and I and at least 2 Å for each metal. Elements past Kr have def2's scalar-relativistic core potentials, and there is no other relativity, no spin–orbit coupling and no counterpoise correction. The second continuum is C-PCM, with 1.2 times the van der Waals radii (1.32 Å for H, and at least 2.4 Å for metals) and no surface tensions. The values in a vacuum are on the same structures. There most ions with two or more negative charges don't bind their last electrons, which only the basis holds in. CCSD(T) is a composite estimate of its basis limit in a vacuum, with ωB97M-V's solvation energy added: Hartree–Fock in quadruple zeta, MP2's correlation extrapolated from triple and quadruple zeta (both by PySCF), and Psi4's DLPNO-CCSD(T) less its local MP2 in triple zeta, with its normal cut-offs, but for a tight one on pairs and looser ones on triples. The bases are jun-cc-pV(n+d)Z for H, B to F and Al to Cl, cc-pwCVnZ for the d block, and aug-cc-pwCVnZ less its highest diffuse shell for the heavier p block, with core potentials from Cu on. The d block's outer cores and the heavier p block's d shells are correlated, and other cores are frozen. On 14 small reactions of ours, the local approximation was 0.014 eV (0.6% of their mean size) from canonical CCSD(T) on average, and at most 0.04 eV (3%), and bound every complex a little too weakly.", "charges_and_bond_orders": "Charges, Wiberg's bond orders (both in intrinsic atomic orbitals) and frontier levels are ωB97M-V's in SMD. Atoms are numbered by their lines in that point's own structure, and angles are in degrees.", "free_energies": "A free energy adds to each method's energy the zero-point and thermal terms of a rigid rotor and harmonic oscillator, with Grimme's free-rotor entropy for soft modes, at 1 mol/L. Each state is the lowest arrangement that was found for it, with no symmetry number or entropy of conformers, so values are for one bond. Changes of conformer and of hydrogen bonds, the moves of protons away from an intermediate's centre or within the reactants' and products' complexes, and a metal's uptake of water are all taken to be fast.", "barriers_and_rates": "The barrier is the largest rise in free energy along the path, from the separate reactants, their complex, or any intermediate that is reached before that rise's top. B3LYP-D4, with estimated thermal terms, judges which minima off the path are so reached. But where such a minimum seemed deep enough to raise the barrier, and its way in lay within about 30 kJ/mol of that top, ωB97M-V at 25 °C settles it for all methods. Every method's barrier is along the path that is lowest by ωB97M-V, which needn't be its own lowest. Rates are Eyring's, with no tunnelling or recrossing. The continuum is that of pure water at 25 °C at every temperature, which is a rough stand-in for a hot or concentrated bath, and its own entropy is counted in the energy. Bringing molecules together costs a gas's entropy here, so a barrier from the separate reactants probably grows too fast with temperature, by roughly 15 kJ/mol in 100 K, and these rates give no reliable activation energy."}, "known_errors": "These calculations missed their check against measurements, in every method. On 31 measured rates of molecules in water, ωB97M-V's barriers are 13 kJ/mol (17%) off on average, which is over a hundredfold in rate. It orders 49 of 53 clearly different pairs of molecules' rates rightly, but its differences are about as far off as the measured ones are large. Against 19 etch rates of Si, Ge and their compounds, each taken as one site's barrier, it's 27 kJ/mol (30%) off, and orders only 16 of 21 clear pairs rightly, so it doesn't predict selectivities. Its 22 activation energies are 30 kJ/mol (51%) too low on average. No molecule tested an oxidation, fluoride's attack on Si, or any bond of Si or Ge but Si–O, and nothing tested HfO₂, ZrO₂, a low-k film or any III–V compound but AlN. For bonds of Ge, ωB97M-V rightly makes SiGe slower than Si in TMAH, but with a barrier 40 kJ/mol (46%) too high. That of Ge in H₂O₂ is 57 (83%) too high, which wrongly makes it slower than Si there, though it really etches far faster. Water's own path also runs in such a bath, so a barrier above water's doesn't mean that this etchant slows the step. In our own tests, three new searches in place of the one, with an earlier and less thorough way of following them up, moved 102 barriers by 4 kJ/mol (6%) on average, 13 of them by over 10, and by at most 26. Converging and vibrating the structures again in a triple-zeta basis on every atom moved 21 smaller cases' barriers by 1.2 kJ/mol (1.4%) on average, and by at most 4. The forces leave out the grid's response. Adding it, on a finer grid, moved 34 structures' free energies by 0.3 kJ/mol on average (0.4% of a typical barrier), and by at most 3.", "separate_reactants": {"about": "The zero of every level is the cluster alone at 1 mol/L, and the etchant together with its waters at 1 mol/L, each in the continuum.", "cluster": {"centre": "Si2", "centre's_charge": 1.14, "centre's_neighbours": [{"atoms": "Si2–Ge5", "group": "GeH₃, which leaves", "length_ang": 2.399, "bond_order": 0.91, "charge": 0.15}, {"atoms": "Si2–O1", "group": "OH", "length_ang": 1.664, "bond_order": 0.75, "charge": -0.91, "hydrogen_bonds_accepted": 0, "angle_from_the_leaving_atom": 110}, {"atoms": "Si2–O3", "group": "OH", "length_ang": 1.664, "bond_order": 0.75, "charge": -0.91, "hydrogen_bonds_accepted": 0, "angle_from_the_leaving_atom": 110}, {"atoms": "Si2–Ge4", "group": "GeH₃", "length_ang": 2.386, "bond_order": 0.94, "charge": 0.19, "angle_from_the_leaving_atom": 115}], "highest_filled_eV": -9.09, "lowest_empty_eV": 0.843}, "etchant_with_its_waters": {"molecules": "NH₃ + 4 H₂O", "highest_filled_eV": -10.638, "imaginary_modes_counted_as_real_per_cm": ["34i"]}}, "mechanism": "associative: the centre takes a new group, and the bond breaks afterwards", "lowest_path_found": [{"point": "the reactants' complex", "molecules": "Ge₂SiH₇O₂⁻ + NH₄⁺ + 4 H₂O", "free_energy_at_25_C_kJ_per_mol": {"ωB97M-V": 13.7, "PBE0-D3(BJ)": 2.3, "r²SCAN-D4": -1.4, "LC-ωPBE-D3(BJ)": 10.1, "ωB97M-V in C-PCM": 15.6}, "energy_without_thermal_terms_by_ωB97M-V_kJ_per_mol": -52.7, "centre": "Si2", "centre's_charge": 1.16, "centre's_neighbours": [{"atoms": "Si2–Ge5", "group": "GeH₃, which leaves", "length_ang": 2.402, "bond_order": 0.9, "charge": 0.13}, {"atoms": "Si2–O1", "group": "O", "length_ang": 1.613, "bond_order": 0.89, "charge": -1.02, "hydrogen_bonds_accepted": 3, "angle_from_the_leaving_atom": 111}, {"atoms": "Si2–O3", "group": "OH", "length_ang": 1.666, "bond_order": 0.74, "charge": -0.93, "hydrogen_bonds_accepted": 0, "angle_from_the_leaving_atom": 105}, {"atoms": "Si2–Ge4", "group": "GeH₃", "length_ang": 2.411, "bond_order": 0.87, "charge": 0.1, "angle_from_the_leaving_atom": 110}]}, {"point": "saddle 1", "what": "Between the two ends of its descents, Si2–O8 forms.", "unstable_mode_per_cm": "86i", "that_mode_mostly_changes": ["Si2–O8"], "free_energy_at_25_C_kJ_per_mol": {"ωB97M-V": 54.9, "PBE0-D3(BJ)": 54.8, "r²SCAN-D4": 48.6, "LC-ωPBE-D3(BJ)": 57.4, "ωB97M-V in C-PCM": 59.2}, "energy_without_thermal_terms_by_ωB97M-V_kJ_per_mol": -6.9, "note": "By ωB97M-V, with the thermal terms, it lies under a neighbouring minimum, and so is no barrier from that side.", "centre": "Si2", "centre's_charge": 1.2, "centre's_neighbours": [{"atoms": "Si2–Ge5", "group": "GeH₃, which leaves", "length_ang": 2.406, "bond_order": 0.89, "charge": 0.13}, {"atoms": "Si2–O1", "group": "OH", "length_ang": 1.672, "bond_order": 0.73, "charge": -0.9, "hydrogen_bonds_accepted": 0, "angle_from_the_leaving_atom": 121}, {"atoms": "Si2–O3", "group": "OH", "length_ang": 1.694, "bond_order": 0.69, "charge": -0.87, "hydrogen_bonds_accepted": 1, "angle_from_the_leaving_atom": 117}, {"atoms": "Si2–Ge4", "group": "GeH₃", "length_ang": 2.462, "bond_order": 0.82, "charge": 0.06, "angle_from_the_leaving_atom": 97}, {"atoms": "Si2–O8", "group": "OH₂", "length_ang": 2.121, "bond_order": 0.27, "charge": -0.72, "hydrogen_bonds_accepted": 1, "angle_from_the_leaving_atom": 85}], "other_imaginary_modes_counted_as_real_per_cm": ["11i"]}, {"point": "intermediate 1", "what": "an adduct", "molecules": "Ge₂SiH₁₀O₃ + NH₃ + 3 H₂O", "free_energy_at_25_C_kJ_per_mol": {"ωB97M-V": 57.1, "PBE0-D3(BJ)": 57.2, "r²SCAN-D4": 51.7, "LC-ωPBE-D3(BJ)": 58.4, "ωB97M-V in C-PCM": 54.0}, "energy_without_thermal_terms_by_ωB97M-V_kJ_per_mol": -9.3, "centre": "Si2", "centre's_charge": 1.15, "centre's_neighbours": [{"atoms": "Si2–Ge5", "group": "GeH₃, which leaves", "length_ang": 2.402, "bond_order": 0.9, "charge": 0.14}, {"atoms": "Si2–O1", "group": "OH", "length_ang": 1.69, "bond_order": 0.7, "charge": -0.87, "hydrogen_bonds_accepted": 1, "angle_from_the_leaving_atom": 119}, {"atoms": "Si2–O3", "group": "OH", "length_ang": 1.765, "bond_order": 0.56, "charge": -0.91, "hydrogen_bonds_accepted": 1, "angle_from_the_leaving_atom": 95}, {"atoms": "Si2–Ge4", "group": "GeH₃", "length_ang": 2.403, "bond_order": 0.9, "charge": 0.14, "angle_from_the_leaving_atom": 121}, {"atoms": "Si2–O8", "group": "OH₂", "length_ang": 2.052, "bond_order": 0.34, "charge": -0.75, "hydrogen_bonds_accepted": 0, "angle_from_the_leaving_atom": 87}]}, {"point": "saddle 2", "what": "Between the two ends of its descents, Si2–Ge5 breaks and H28 moves from O10 to N7.", "unstable_mode_per_cm": "472i", "that_mode_mostly_changes": ["N7–H28", "O10–H28"], "free_energy_at_25_C_kJ_per_mol": {"ωB97M-V": 50.9, "PBE0-D3(BJ)": 45.4, "r²SCAN-D4": 36.0, "LC-ωPBE-D3(BJ)": 53.7, "ωB97M-V in C-PCM": 47.6}, "energy_without_thermal_terms_by_ωB97M-V_kJ_per_mol": -7.5, "note": "By ωB97M-V, with the thermal terms, it lies under a neighbouring minimum, and so is no barrier from that side.", "centre": "Si2", "centre's_charge": 1.28, "centre's_neighbours": [{"atoms": "Si2–Ge5", "group": "GeH₃, which leaves", "length_ang": 2.568, "bond_order": 0.7, "charge": -0.05}, {"atoms": "Si2–O1", "group": "OH", "length_ang": 1.689, "bond_order": 0.7, "charge": -0.91, "hydrogen_bonds_accepted": 0, "angle_from_the_leaving_atom": 93}, {"atoms": "Si2–O3", "group": "OH", "length_ang": 1.699, "bond_order": 0.67, "charge": -0.87, "hydrogen_bonds_accepted": 1, "angle_from_the_leaving_atom": 92}, {"atoms": "Si2–Ge4", "group": "GeH₃", "length_ang": 2.414, "bond_order": 0.86, "charge": 0.11, "angle_from_the_leaving_atom": 91}, {"atoms": "Si2–O10", "group": "OH₂", "length_ang": 1.843, "bond_order": 0.44, "charge": -0.78, "hydrogen_bonds_accepted": 0, "angle_from_the_leaving_atom": 178}], "other_changing_bonds": [{"atoms": "N7–H28", "length_ang": 1.383, "bond_order": 0.36}, {"atoms": "O10–H28", "length_ang": 1.139, "bond_order": 0.5}]}, {"point": "intermediate 2", "what": "an intermediate with the bond broken and a new group on the centre", "molecules": "GeSiH₆O₃ + GeH₃⁻ + NH₄⁺ + 3 H₂O", "free_energy_at_25_C_kJ_per_mol": {"ωB97M-V": -3.1, "PBE0-D3(BJ)": -2.0, "r²SCAN-D4": -9.5, "LC-ωPBE-D3(BJ)": 14.5, "ωB97M-V in C-PCM": -1.7}, "energy_without_thermal_terms_by_ωB97M-V_kJ_per_mol": -72.4, "centre": "Si2", "centre's_charge": 1.55, "centre's_neighbours": [{"atoms": "Si2–Ge5", "group": "GeH₃, which leaves", "length_ang": 4.233, "bond_order": 0, "charge": -0.38}, {"atoms": "Si2–O1", "group": "OH", "length_ang": 1.649, "bond_order": 0.76, "charge": -0.91, "hydrogen_bonds_accepted": 1, "angle_from_the_leaving_atom": 97}, {"atoms": "Si2–O3", "group": "OH", "length_ang": 1.652, "bond_order": 0.75, "charge": -0.91, "hydrogen_bonds_accepted": 0, "angle_from_the_leaving_atom": 145}, {"atoms": "Si2–Ge4", "group": "GeH₃", "length_ang": 2.382, "bond_order": 0.9, "charge": 0.14, "angle_from_the_leaving_atom": 76}, {"atoms": "Si2–O9", "group": "OH", "length_ang": 1.649, "bond_order": 0.74, "charge": -0.9, "hydrogen_bonds_accepted": 1, "angle_from_the_leaving_atom": 46}]}, {"point": "saddle 3", "what": "Between the two ends of its descents, H12 moves from O3 to Ge5.", "unstable_mode_per_cm": "1273i", "that_mode_mostly_changes": ["O3–H12", "Ge5–H12"], "free_energy_at_25_C_kJ_per_mol": {"ωB97M-V": 14.6, "PBE0-D3(BJ)": 12.0, "r²SCAN-D4": -4.7, "LC-ωPBE-D3(BJ)": 25.1, "ωB97M-V in C-PCM": 10.6}, "energy_without_thermal_terms_by_ωB97M-V_kJ_per_mol": -44.4, "centre": "Si2", "centre's_charge": 1.53, "centre's_neighbours": [{"atoms": "Si2–Ge5", "group": "GeH₃, which leaves", "length_ang": 4.171, "bond_order": 0, "charge": -0.14}, {"atoms": "Si2–O1", "group": "OH", "length_ang": 1.645, "bond_order": 0.78, "charge": -0.93, "hydrogen_bonds_accepted": 0, "angle_from_the_leaving_atom": 130}, {"atoms": "Si2–O3", "group": "OH", "length_ang": 1.628, "bond_order": 0.81, "charge": -0.95, "hydrogen_bonds_accepted": 2, "angle_from_the_leaving_atom": 40}, {"atoms": "Si2–Ge4", "group": "GeH₃", "length_ang": 2.385, "bond_order": 0.89, "charge": 0.13, "angle_from_the_leaving_atom": 72}, {"atoms": "Si2–O8", "group": "OH", "length_ang": 1.674, "bond_order": 0.69, "charge": -0.9, "hydrogen_bonds_accepted": 1, "angle_from_the_leaving_atom": 123}], "other_changing_bonds": [{"atoms": "O3–H12", "length_ang": 1.24, "bond_order": 0.38}, {"atoms": "Ge5–H12", "length_ang": 1.858, "bond_order": 0.54}]}, {"point": "the products' complex", "molecules": "GeSiH₅O₃⁻ + GeH₄ + NH₄⁺ + 3 H₂O", "free_energy_at_25_C_kJ_per_mol": {"ωB97M-V": -79.2, "PBE0-D3(BJ)": -70.2, "r²SCAN-D4": -86.0, "LC-ωPBE-D3(BJ)": -77.8, "ωB97M-V in C-PCM": -67.0}, "energy_without_thermal_terms_by_ωB97M-V_kJ_per_mol": -135.8, "centre": "Si2", "centre's_charge": 1.55, "centre's_neighbours": [{"atoms": "Si2–Ge5", "group": "GeH₄, which leaves", "length_ang": 4.265, "bond_order": 0, "charge": 0.38}, {"atoms": "Si2–O1", "group": "O", "length_ang": 1.602, "bond_order": 0.89, "charge": -1.03, "hydrogen_bonds_accepted": 3}, {"atoms": "Si2–O3", "group": "OH", "length_ang": 1.655, "bond_order": 0.73, "charge": -0.95, "hydrogen_bonds_accepted": 0}, {"atoms": "Si2–Ge4", "group": "GeH₃", "length_ang": 2.392, "bond_order": 0.86, "charge": 0.09}, {"atoms": "Si2–O10", "group": "OH", "length_ang": 1.667, "bond_order": 0.72, "charge": -0.92, "hydrogen_bonds_accepted": 0}], "imaginary_modes_counted_as_real_per_cm": ["35i"]}], "barrier": {"at_25_C_kJ_per_mol": {"ωB97M-V": 57.1, "PBE0-D3(BJ)": 57.2, "r²SCAN-D4": 53.1, "LC-ωPBE-D3(BJ)": 58.4, "ωB97M-V in C-PCM": 59.2}, "range_over_the_methods_kJ_per_mol": 6.1, "that_range_as_percent_of_ωB97M-V's_barrier": 11, "by_ωB97M-V_it_runs": "from the separate reactants to intermediate 1", "its_parts_by_ωB97M-V_kJ_per_mol": {"energy_in_a_vacuum": -60.4, "the_continuum": 51.2, "zero_point_energy": 11.1, "thermal_enthalpy": -0.1, "minus_T_times_entropy": 55.3}, "the_same_rise_by_the_structures'_B3LYP-D4_kJ_per_mol": 61.8}, "rates": [{"celsius": 25, "barrier_by_ωB97M-V_kJ_per_mol": 57.1, "log10_of_the_rate_per_second_with_1_mol_per_L_of_etchant": {"ωB97M-V": 2.8, "PBE0-D3(BJ)": 2.8, "r²SCAN-D4": 3.5, "LC-ωPBE-D3(BJ)": 2.6, "ωB97M-V in C-PCM": 2.4}, "log10_of_the_dilute_rate_constant_from_the_separate_reactants_by_ωB97M-V_L_per_mol_s": 2.8}, {"celsius": 80, "barrier_by_ωB97M-V_kJ_per_mol": 67.9, "log10_of_the_rate_per_second_with_1_mol_per_L_of_etchant": {"ωB97M-V": 2.8, "PBE0-D3(BJ)": 2.8, "r²SCAN-D4": 3.6, "LC-ωPBE-D3(BJ)": 2.6, "ωB97M-V in C-PCM": 2.5}}], "another_path": {"mechanism": "associative: the centre takes a new group, and the bond breaks afterwards", "points": ["the reactants' complex", {"point": "saddle 4", "what": "Between the two ends of its descents, Si2–O6 forms and H22 moves from O6 to N7.", "unstable_mode_per_cm": "567i", "that_mode_mostly_changes": ["N7–H22", "O6–H22"], "free_energy_at_25_C_kJ_per_mol": {"ωB97M-V": 61.5, "PBE0-D3(BJ)": 56.5, "r²SCAN-D4": 50.3, "LC-ωPBE-D3(BJ)": 60.4, "ωB97M-V in C-PCM": 62.9}, "energy_without_thermal_terms_by_ωB97M-V_kJ_per_mol": -7.1, "centre": "Si2", "centre's_charge": 1.15, "centre's_neighbours": [{"atoms": "Si2–Ge5", "group": "GeH₃, which leaves", "length_ang": 2.405, "bond_order": 0.89, "charge": 0.13}, {"atoms": "Si2–O1", "group": "OH", "length_ang": 1.688, "bond_order": 0.7, "charge": -0.86, "hydrogen_bonds_accepted": 1, "angle_from_the_leaving_atom": 120}, {"atoms": "Si2–O3", "group": "OH", "length_ang": 1.756, "bond_order": 0.57, "charge": -0.9, "hydrogen_bonds_accepted": 1, "angle_from_the_leaving_atom": 95}, {"atoms": "Si2–Ge4", "group": "GeH₃", "length_ang": 2.403, "bond_order": 0.9, "charge": 0.16, "angle_from_the_leaving_atom": 119}, {"atoms": "Si2–O6", "group": "OH₂", "length_ang": 2.08, "bond_order": 0.33, "charge": -0.79, "hydrogen_bonds_accepted": 0, "angle_from_the_leaving_atom": 89}], "other_changing_bonds": [{"atoms": "O6–H22", "length_ang": 1.154, "bond_order": 0.49}, {"atoms": "N7–H22", "length_ang": 1.369, "bond_order": 0.37}]}, {"point": "intermediate 3", "what": "an adduct", "molecules": "Ge₂SiH₉O₃⁻ + NH₄⁺ + 3 H₂O", "free_energy_at_25_C_kJ_per_mol": {"ωB97M-V": 35.5, "PBE0-D3(BJ)": 33.5, "r²SCAN-D4": 26.9, "LC-ωPBE-D3(BJ)": 41.0, "ωB97M-V in C-PCM": 34.7}, "energy_without_thermal_terms_by_ωB97M-V_kJ_per_mol": -41.8, "centre": "Si2", "centre's_charge": 1.28, "centre's_neighbours": [{"atoms": "Si2–Ge5", "group": "GeH₃, which leaves", "length_ang": 2.527, "bond_order": 0.71, "charge": -0.01}, {"atoms": "Si2–O1", "group": "OH", "length_ang": 1.79, "bond_order": 0.53, "charge": -0.9, "hydrogen_bonds_accepted": 1, "angle_from_the_leaving_atom": 173}, {"atoms": "Si2–O3", "group": "OH", "length_ang": 1.712, "bond_order": 0.66, "charge": -0.87, "hydrogen_bonds_accepted": 1, "angle_from_the_leaving_atom": 87}, {"atoms": "Si2–Ge4", "group": "GeH₃", "length_ang": 2.423, "bond_order": 0.84, "charge": 0.1, "angle_from_the_leaving_atom": 93}, {"atoms": "Si2–O6", "group": "OH", "length_ang": 1.711, "bond_order": 0.65, "charge": -0.88, "hydrogen_bonds_accepted": 1, "angle_from_the_leaving_atom": 87}]}, {"point": "saddle 5", "what": "Between the two ends of its descents, Si2–Ge5 breaks.", "unstable_mode_per_cm": "74i", "that_mode_mostly_changes": ["Si2–Ge5"], "free_energy_at_25_C_kJ_per_mol": {"ωB97M-V": 38.4, "PBE0-D3(BJ)": 37.5, "r²SCAN-D4": 33.1, "LC-ωPBE-D3(BJ)": 52.6, "ωB97M-V in C-PCM": 35.8}, "energy_without_thermal_terms_by_ωB97M-V_kJ_per_mol": -34.2, "centre": "Si2", "centre's_charge": 1.42, "centre's_neighbours": [{"atoms": "Si2–Ge5", "group": "GeH₃, which leaves", "length_ang": 2.936, "bond_order": 0.39, "charge": -0.24}, {"atoms": "Si2–O1", "group": "OH", "length_ang": 1.681, "bond_order": 0.69, "charge": -0.87, "hydrogen_bonds_accepted": 1, "angle_from_the_leaving_atom": 80}, {"atoms": "Si2–O3", "group": "OH", "length_ang": 1.721, "bond_order": 0.61, "charge": -0.89, "hydrogen_bonds_accepted": 1, "angle_from_the_leaving_atom": 174}, {"atoms": "Si2–Ge4", "group": "GeH₃", "length_ang": 2.385, "bond_order": 0.9, "charge": 0.15, "angle_from_the_leaving_atom": 83}, {"atoms": "Si2–O10", "group": "OH", "length_ang": 1.682, "bond_order": 0.69, "charge": -0.88, "hydrogen_bonds_accepted": 1, "angle_from_the_leaving_atom": 86}]}, "intermediate 2", "saddle 3", "the products' complex"], "barrier_at_25_C_kJ_per_mol": {"ωB97M-V": 61.5, "PBE0-D3(BJ)": 56.5, "r²SCAN-D4": 51.7, "LC-ωPBE-D3(BJ)": 60.4, "ωB97M-V in C-PCM": 62.9}}, "net_reaction": {"about": "That bond's reaction with the neutral reagent, between separate molecules in the continuum with no explicit water, each at 1 mol/L but for water, which is pure. Against eight measured equilibria, ωB97M-V's net reactions are 28 kJ/mol (109%) too favourable for the four in which HF replaces a borate's OH, and 6 (47%) off on average for the rest.", "smiles": "O + O[Si](O)([GeH3])[GeH3] >> O[Si](O)(O)[GeH3] + [GeH4]", "free_energy_at_25_C_kJ_per_mol": {"ωB97M-V": -110.1, "PBE0-D3(BJ)": -94.5, "r²SCAN-D4": -108.8, "LC-ωPBE-D3(BJ)": -100.9, "CCSD(T)": -106.2, "ωB97M-V in C-PCM": -114.1}, "energy_without_thermal_terms_by_ωB97M-V_kJ_per_mol": -93.9}, "other_saddles_or_held_points": {"about": "These are the structures' own B3LYP-D4 energies, with no thermal terms, above the reactants' complex. None is on the paths above.", "list": [{"between": ["intermediate 3", "intermediate 1"], "is_a_saddle": true, "energy_kJ_per_mol": 64.7, "changing_bonds_ang": ["N–H 1.33", "O–H 1.18"]}, {"between": ["the reactants' complex", "intermediate 2"], "is_a_saddle": true, "energy_kJ_per_mol": 72.9, "changing_bonds_ang": ["Si–Ge 2.45", "Si–O 2.29"]}]}, "starts_in_the_search": 9255, "series": ["Si–GeH₃, with OH or GeH₃ on the centre, in which what changes is the number of GeH₃ groups on the centre", "Si(GeH₃)–GeH₃, with H or OH on the centre, in which what changes is the number of OH groups on the centre", "Si(GeH₃)–GeH₃, with OH or F on the centre, in which what changes is the number of F groups on the centre", "M(OH)₂ with two M′H₃ groups, one of which leaves, in which what changes is the elements M and M′", "Si(GeH₃)(OH)₂–GeH₃ with each etchant"], "structures_ang": {"the separate cluster": ["O -1.335 -1.035 1.150", "Si -0.541 0.064 0.185", "O -1.574 1.255 -0.349", "Ge 1.015 1.164 1.622", "Ge 0.428 -1.064 -1.697", "H -1.884 -1.717 0.731", "H -2.167 1.060 -1.092", "H 0.290 1.842 2.804", "H 2.030 0.153 2.190", "H 1.793 2.245 0.845", "H 1.190 -0.071 -2.600", "H 1.421 -2.152 -1.238", "H -0.665 -1.744 -2.552"], "the reactants' complex": ["O -0.444 0.297 -0.044", "Si 1.082 0.733 -0.334", "O 1.218 2.232 -1.049", "Ge 2.095 -0.894 -1.796", "Ge 2.335 0.911 1.708", "O -1.553 -2.358 2.750", "N -1.500 0.474 2.395", "O -2.149 0.802 -2.007", "O -0.297 2.312 -3.331", "O -0.964 -2.319 0.086", "H -1.532 0.573 -1.247", "H 0.736 2.330 -1.910", "H 3.592 -0.622 -2.085", "H 1.388 -0.955 -3.174", "H 2.020 -2.327 -1.209", "H 3.799 1.362 1.496", "H 1.694 1.916 2.700", "H 2.389 -0.452 2.439", "H -2.418 -2.778 2.870", "H -1.349 -2.454 1.784", "H -1.599 -0.522 2.690", "H -1.083 0.481 1.402", "H -0.877 0.967 3.043", "H -2.363 -0.046 -2.424", "H -0.146 -2.774 -0.164", "H 0.112 1.782 -4.032", "H -1.022 1.741 -2.966", "H -0.747 -1.344 0.006", "H -2.417 0.930 2.404"], "saddle 1": ["O 1.833 1.178 0.785", "Si 0.853 0.637 -0.456", "O -0.645 1.396 -0.684", "Ge 2.126 1.864 -2.169", "Ge 1.130 -1.565 -1.387", "O -2.131 -2.030 0.250", "N -1.381 1.372 2.729", "O -0.196 -0.343 1.106", "O 1.512 -1.956 2.631", "O -2.843 -0.072 -1.505", "H 1.697 0.774 1.656", "H -0.619 2.160 -1.280", "H 2.051 3.417 -2.073", "H 1.688 1.545 -3.628", "H 3.646 1.539 -2.141", "H 2.494 -1.655 -2.112", "H 1.064 -2.740 -0.384", "H 0.046 -1.822 -2.463", "H -1.723 -2.776 -0.216", "H -2.465 -1.430 -0.463", "H -0.851 2.247 2.776", "H -2.320 1.615 2.402", "H -1.480 1.034 3.689", "H -0.673 0.320 1.748", "H -0.897 -0.984 0.805", "H 0.898 -1.404 2.097", "H 1.955 -2.514 1.974", "H -2.700 -0.290 -2.438", "H -2.067 0.483 -1.252"], "intermediate 1": ["O 0.853 -0.764 0.304", "Si -0.796 -0.397 0.257", "O -1.249 -2.063 0.626", "Ge -1.817 0.534 2.223", "Ge -1.905 -0.350 -1.874", "O 0.946 -3.440 1.311", "N 1.501 2.398 1.716", "O -0.163 1.510 -0.159", "O 1.058 1.754 -2.570", "O 2.358 -0.561 -1.975", "H 1.052 -1.669 0.628", "H -2.196 -2.230 0.742", "H -0.997 0.151 3.481", "H -3.228 -0.070 2.438", "H -1.979 2.072 2.250", "H -1.080 -1.136 -2.925", "H -2.170 1.050 -2.474", "H -3.276 -1.067 -1.786", "H 0.014 -3.179 1.109", "H 1.178 -4.092 0.633", "H 1.451 3.407 1.879", "H 1.289 1.945 2.608", "H 2.477 2.181 1.500", "H 0.278 1.631 -1.043", "H 0.496 1.875 0.548", "H 0.395 1.603 -3.261", "H 1.560 0.902 -2.502", "H 1.827 -0.679 -1.149", "H 2.121 -1.316 -2.535"], "saddle 2": ["O 0.870 -2.098 -0.084", "Si 0.963 -0.477 0.382", "O 1.248 0.703 -0.808", "Ge 0.448 0.200 2.641", "Ge 3.457 -0.637 0.975", "O -1.786 2.197 -3.191", "N -2.429 -1.852 1.126", "O -0.262 2.972 -1.059", "O -1.514 -0.459 -2.635", "O -0.820 -0.306 -0.051", "H 1.695 -2.598 -0.009", "H 2.179 0.906 -0.975", "H 1.237 -0.649 3.671", "H 0.917 1.662 2.862", "H -1.042 0.152 3.074", "H 3.959 0.443 1.987", "H 3.879 -1.974 1.671", "H 4.500 -0.516 -0.190", "H -1.293 2.549 -2.406", "H -2.700 2.498 -3.075", "H -1.952 -2.404 1.844", "H -2.861 -2.510 0.472", "H -3.184 -1.339 1.589", "H -0.774 3.069 -0.242", "H 0.276 2.153 -0.926", "H -0.799 -0.800 -3.194", "H -1.629 0.488 -2.908", "H -1.547 -1.002 0.483", "H -1.037 -0.371 -1.026"], "intermediate 2": ["O 1.316 -0.181 -1.324", "Si 0.108 -1.293 -1.468", "O -0.292 -1.517 -3.055", "Ge 0.894 -3.251 -0.362", "Ge -1.434 -0.919 2.457", "O -1.595 2.013 -0.989", "N 1.658 0.826 1.340", "O -0.586 2.506 1.543", "O -1.312 -0.737 -0.840", "O 0.811 2.257 -2.279", "H 1.184 0.718 -1.747", "H 0.415 -1.752 -3.676", "H 1.981 -3.953 -1.205", "H 1.509 -2.890 1.005", "H -0.253 -4.254 -0.129", "H -1.808 0.482 3.153", "H -2.150 -1.813 3.569", "H 0.019 -0.996 3.129", "H -2.463 2.323 -1.288", "H -1.013 2.391 0.662", "H 2.556 1.277 1.540", "H 1.660 0.430 0.378", "H 1.492 0.071 2.017", "H -1.113 1.947 2.143", "H 0.872 1.520 1.421", "H -1.426 -0.844 0.159", "H -1.638 1.027 -0.989", "H 0.716 2.301 -3.242", "H -0.109 2.312 -1.923"], "saddle 3": ["O -0.995 -1.162 -1.678", "Si -0.641 0.360 -1.162", "O 0.423 0.360 0.070", "Ge 0.180 1.579 -3.040", "Ge 3.010 2.057 -0.075", "O -1.672 -2.792 0.431", "N 1.045 -2.187 0.991", "O -2.110 0.977 -0.649", "O -0.504 0.406 2.643", "O -2.853 -0.662 1.620", "H -2.853 -0.101 0.817", "H 1.456 1.041 0.000", "H 1.511 0.992 -3.556", "H -0.825 1.562 -4.212", "H 0.438 3.054 -2.669", "H 2.862 3.625 -0.165", "H 4.036 1.960 1.121", "H 3.995 1.818 -1.284", "H -2.220 -3.588 0.373", "H -1.284 -1.826 -1.005", "H 1.344 -2.191 1.972", "H 0.109 -2.634 0.901", "H 0.948 -1.199 0.645", "H -2.101 1.866 -0.259", "H -2.085 -0.304 2.126", "H -0.145 0.487 1.724", "H -0.605 1.317 2.958", "H -2.199 -2.117 0.938", "H 1.732 -2.697 0.426"], "the products' complex": ["O -0.156 0.502 0.319", "Si 0.097 0.809 -1.233", "O -0.411 -0.419 -2.220", "Ge -0.942 2.861 -1.890", "Ge 1.864 -2.810 0.172", "O -1.579 2.268 1.778", "N 1.763 0.526 2.100", "O -2.468 -1.976 -1.331", "O -1.646 -1.482 1.211", "O 1.705 1.041 -1.606", "H 2.607 0.075 1.732", "H -1.191 -0.957 -1.929", "H -0.631 3.270 -3.350", "H -0.514 4.052 -0.998", "H -2.483 2.770 -1.781", "H 2.800 -4.031 0.224", "H 0.725 -3.075 -0.824", "H 2.667 -1.575 -0.272", "H -1.452 3.125 1.347", "H -1.059 1.631 1.217", "H 1.455 0.014 2.933", "H 1.990 1.489 2.369", "H 0.977 0.519 1.344", "H -3.345 -1.578 -1.448", "H -2.262 -1.871 -0.366", "H -1.055 -0.735 0.889", "H -1.032 -2.175 1.498", "H 2.298 0.286 -1.459", "H 1.280 -2.556 1.573"], "saddle 4": ["O 0.525 1.533 0.250", "Si -0.141 0.299 1.190", "O 1.449 -0.069 1.840", "Ge -1.205 0.839 3.276", "Ge -0.502 -1.884 0.246", "O -1.922 0.931 0.323", "N -2.039 0.695 -2.186", "O 2.317 0.706 -1.710", "O 3.464 -0.941 0.221", "O 0.486 -0.660 -3.227", "H -0.124 2.098 -0.192", "H 1.433 -0.687 2.586", "H -0.491 0.200 4.492", "H -1.203 2.370 3.514", "H -2.685 0.389 3.333", "H -1.792 -2.059 -0.589", "H 0.680 -2.331 -0.650", "H -0.575 -2.930 1.389", "H -1.190 0.240 -2.556", "H -2.704 0.488 0.688", "H -2.842 0.131 -2.474", "H -1.993 0.816 -0.823", "H -2.129 1.606 -2.643", "H 1.694 1.095 -1.055", "H 2.843 0.085 -1.156", "H 4.292 -0.589 0.579", "H 2.759 -0.629 0.847", "H 1.181 -0.204 -2.688", "H 0.412 -1.539 -2.825"], "intermediate 3": ["O 0.696 -0.849 -2.081", "Si 0.417 -1.181 -0.344", "O 1.604 -0.045 0.137", "Ge 1.088 -3.501 -0.545", "Ge -0.168 -1.416 2.102", "O -1.224 -0.765 -0.594", "N -2.400 1.446 0.621", "O 1.155 2.119 1.732", "O 0.312 1.795 -2.619", "O -0.419 3.175 -0.316", "H 1.546 -1.161 -2.424", "H 2.099 0.338 -0.606", "H -0.130 -4.405 -0.880", "H 2.139 -3.798 -1.652", "H 1.675 -4.082 0.769", "H 1.025 -1.750 3.060", "H -0.820 -0.173 2.808", "H -1.190 -2.556 2.439", "H -2.057 0.540 0.221", "H -1.446 -0.649 -1.533", "H -1.751 2.200 0.277", "H -2.369 1.401 1.645", "H -3.360 1.633 0.317", "H 1.335 1.292 1.220", "H 0.546 1.839 2.432", "H 1.132 2.142 -3.002", "H 0.488 0.829 -2.465", "H 0.198 2.896 0.400", "H -0.118 2.687 -1.120"], "saddle 5": ["O -0.527 0.841 1.094", "Si -0.153 1.295 -0.481", "O 1.420 1.863 -0.076", "Ge -1.085 3.262 -1.455", "Ge -2.866 0.256 -0.898", "O -1.434 -1.671 1.809", "N 2.195 -1.757 -0.224", "O 3.262 0.395 1.295", "O 0.656 -3.391 1.480", "O 0.357 0.051 -1.492", "H -1.097 -0.774 1.574", "H 1.878 2.372 -0.761", "H -1.569 2.956 -2.890", "H -2.321 3.717 -0.647", "H -0.123 4.481 -1.544", "H -3.110 -1.280 -0.541", "H -3.738 0.297 -2.225", "H -3.946 0.865 0.091", "H -2.121 -1.835 1.141", "H 0.139 1.114 1.746", "H 1.542 -1.200 -0.810", "H 1.649 -2.429 0.365", "H 2.855 -2.266 -0.819", "H 3.025 0.396 2.235", "H -0.369 -0.441 -1.904", "H 0.316 -4.209 1.087", "H -0.140 -2.811 1.600", "H 2.599 0.988 0.859", "H 2.707 -1.088 0.392"]}, "run_times": ["search by a learned potential (OrbMol-v2) plus a model of solvation (29 atoms): 666 s on 32 vCPUs (AMD EPYC).", "convergence of saddles, with the descents to their ends, by B3LYP-D4 in C-PCM water, in PySCF, 6 runs (29 atoms): 560 to 1,767 s each on 8 vCPUs (AMD EPYC, Intel Xeon).", "relaxation of the lowest candidates by B3LYP-D4 in C-PCM water, in PySCF, 6 runs (29 atoms): 71 to 997 s each on 8 vCPUs (AMD EPYC).", "vibrations by B3LYP-D4 in C-PCM water, in PySCF, 10 runs (29 atoms): 594 to 995 s each on 32 vCPUs (AMD EPYC, Intel Xeon).", "search by a learned potential (OrbMol-v2) plus a model of solvation, 3 runs (11 to 16 atoms): 26 to 433 s each on 16 vCPUs (AMD EPYC, Intel Xeon).", "relaxation of the lowest candidates by B3LYP-D4 in C-PCM water, in PySCF, 5 runs (3 to 16 atoms): 17 to 197 s each on 4 vCPUs (AMD EPYC).", "vibrations by B3LYP-D4 in C-PCM water, in PySCF (13 atoms): 135 s on 16 vCPUs (AMD EPYC).", "vibrations by B3LYP-D4 in C-PCM water, in PySCF, 4 runs (3 to 16 atoms): 7 to 267 s each on 4 vCPUs (AMD EPYC, Intel Xeon).", "search by a learned potential (OrbMol-v2) plus a model of solvation, 2 runs (3 to 5 atoms): 10 to 15 s each on 4 vCPUs (AMD EPYC).", "def2-TZVPD single points in PySCF, in four functionals in SMD water, and in ωB97M-V also in C-PCM and a vacuum, 10 runs (29 atoms): 519 to 845 s each on 8 vCPUs (AMD EPYC, Intel Xeon).", "def2-TZVPD single points in PySCF, in four functionals in SMD water, and in ωB97M-V also in C-PCM and a vacuum, 5 runs (3 to 16 atoms): 18 to 156 s each on 4 vCPUs (AMD EPYC)."]}